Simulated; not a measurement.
{"formula": "Sb4Se3S3", "space_group": "P2_1/m", "property": "point defect", "of": {"defect": "S vacancy", "site": ["S", "2e", 0.0586, 0.25, 0.8836]}, "method": {"name": "DD-RSH-CAM supercell at one k-point, with the atoms relaxed from where r²SCAN+rVV10 left them after a search in PBEsol, and corrected for its size, with r²SCAN+rVV10's changes of energy in a larger supercell of 120 atoms", "program": "VASP 6.6.1, with our DFT code for the band gap and the permittivities, and pydefect 0.10.1 for the correction", "known_error": "Seven anion vacancies' levels were 0.2 eV from measured ones on average; those tests had no larger supercell and no relaxation in the hybrid."}, "notes": ["Only the nearest neighbours are listed, so longer bonds may be left out. An element's sites are numbered in the order in which the structure lists them.", "The remaining notes are on the crystal's structure and ground state.", "Without spin–orbit coupling, a narrow gap in r²SCAN+rVV10 of a compound of Sb, Te, Hg or Tl can be too wide as well as too narrow."], "values": {"host_band_gap_eV": 1.51, "stable_charges": [2, -2], "further_charges_may_be_stable": true, "transition_levels": [{"charges": "+2/-2", "above_valence_band_eV": 1.15, "below_conduction_band_eV": 0.36}]}, "structure": {"cell": {"a": 11.366, "b": 3.913, "c": 11.876, "beta": 91}, "sites": [["Sb", "2e", 0.0246, 0.25, 0.3555], ["Sb", "2e", 0.4655, 0.25, 0.858], ["Sb", "2e", 0.6762, 0.25, 0.5312], ["Sb", "2e", 0.8296, 0.25, 0.0269], ["Se", "2e", 0.443, 0.25, 0.3698], ["Se", "2e", 0.697, 0.25, 0.2094], ["Se", "2e", 0.817, 0.25, 0.7128], ["S", "2e", 0.0586, 0.25, 0.8836], ["S", "2e", 0.1237, 0.25, 0.5415], ["S", "2e", 0.3784, 0.25, 0.0462]], "relaxed_in": "r²SCAN+rVV10", "starting_structure": "an ordered model of a disordered alloy, made by putting other elements into a structure from the Materials Project or the Crystallography Open Database and relaxing it with the learned potential PET-OMat"}, "ground_state": {"method": "r²SCAN+rVV10", "program": "our DFT code", "energy_above_hull_meV_per_atom": 1, "magnetic_order": "none"}, "notes_on_the_results": {"notes": ["Charges from +2 to −2 were calculated, in a supercell of 60 atoms whose images lie 11.4 Å apart. There, at one mean-value k-point, away from Γ, VASP relaxed 28 defect structures with PBEsol, and then, with r²SCAN+rVV10, the best at each charge that the defect held. A relaxation stops, often at its first step in the second functional, once it is predicted to gain under 4 meV more in the first or 8 meV in the second, and that gain is counted. One that runs out of steps may have up to 50 meV left. The size correction (after Kumagai and Oba) uses a static permittivity taken as 12 to 94 by axis. In our DFT code's perturbation theory with r²SCAN a polar vibration is too near zero in frequency to fix the permittivity, and that vibration is taken as real and very soft. Each of three sites of S had its own search through the charges. The numbers here are for the site S1, on which the defect costs least in r²SCAN+rVV10, to within 0.1 eV, in mid-gap.", "VASP then relaxed the perfect cell and five of the defect's structures in DD-RSH-CAM, on the same lattice but without dispersion forces. The perfect cell's atoms moved by up to 0.07 Å, which gained 0.58 eV, and the defect's structures were given the same moves beforehand. The valence-band top is the perfect cell's highest level, moved by r²SCAN's step from its k-point to the true top. The gap of 1.51 eV is DD-RSH-CAM's by our DFT code on r²SCAN's structure, plus the 0.01 eV by which relaxing widened it at the cell's k-point. These values leave out spin–orbit coupling, which narrows the ground state's gap by 0.04 eV. DD-RSH-CAM's share of exact exchange falls from 100% at short range to 8% at long range, which is the inverse of the crystal's electronic permittivity, and is half way between at 0.4 Å.", "With r²SCAN+rVV10, VASP also relaxed the states that are stable or nearly so in a larger supercell, of 120 atoms whose images lie 16.3 Å apart, and corrected them likewise. That changed their energies by −0.02 eV at +2, −0.01 eV at +1, −0.01 eV at 0, −0.01 eV at −1 and +0.09 eV at −2. DD-RSH-CAM wasn't run in that cell, and its energies at those charges are given the same changes.", "As the Fermi level rises through the gap, the defect's charge goes from +2 to −2. (+2/−2) lies 1.15 eV above the valence-band top and 0.36 eV below the conduction-band bottom. It takes more than one electron at once (negative U), and there the charge +1 lies 0.10 eV higher, 0 lies 0.08 eV higher and −1 lies 0.09 eV higher.", "Counting from the valence-band top, the study from r²SCAN+rVV10's energies, in HSE06's gap of 1.5 eV, has (+2/−2) at 1.08 eV. That puts (+2/−2) 0.45 eV below HSE06's conduction-band bottom.", "At a charge of +2, its 2 nearest Sb (at first 2.52 Å away) move about 0.4 Å outwards. At a charge of −2, one Sb atom nearby moves 1.6 Å towards the site, and then has 1 Se at 2.59 Å and 2 Sb at 2.95 to 2.98 Å.", "At a charge of 0 it can rearrange, but the best such structure that was found misses being stable by 0.08 eV where it comes nearest: its 2 nearest Sb (at first 2.52 Å away) move by 0.1 to 0.3 Å inwards.", "The defect's own relaxation in DD-RSH-CAM gained 0.08 eV at +2, 0.07 eV at +1, 0.24 eV at 0, 0.24 eV at −1 and 0.30 eV at −2.", "The following capture's numbers are only for information, and aren't settled, since one of its two states isn't counted as stable. At a charge of −2 the defect can capture a hole from the valence-band top, which frees 1.06 eV. The atoms then move, by 9.8 amu^½ Å in mass-weighted distance, and give 0.58 eV to phonons, so the emission peaks at 0.49 eV. Of that relaxation, 0.07 eV is the correction for the cell's size, mostly for the ions' polarisation beyond it. The motion and its forces are only those within the cell. By the forces that set off that motion, the phonons' mean energy is 13 meV, and so the Huang–Rhys factor is 45. That makes the band 0.20 eV wide at half its height in the cold, and 0.41 eV at 300 K. The two states' parabolas cross 0.10 eV up, which is the classical barrier to capture without light. Any error in DD-RSH-CAM's gap passes into these energies. This capture is at the level (−1/−2), 1.06 eV above the valence-band top and 0.45 eV below the conduction-band bottom. That isn't among the levels above, since the state at a charge of −1 misses being stable by 0.09 eV where it comes nearest. In that state, with one unpaired electron and 57% of the atoms' spin on one Sb, one Sb atom nearby moves 1.8 Å towards the site, and then has 1 Se at 2.56 Å and 1 Sb at 2.92 Å.", "The levels on the other sites are only for information, and are from r²SCAN+rVV10's energies in the first supercell, counted from HSE06's valence-band top. On S2 it costs 0.43 eV more in mid-gap, and has (+2/0) unsettled at 0.75 eV. On S3 it costs 0.44 eV more in mid-gap, and has (+2/0) at 0.72 eV. Another site is within 0.1 eV of the cheapest somewhere in the gap, and its donor, acceptor and deepest levels may differ from the reported site's by over 0.25 eV, so the real crystal may have both sites' levels. So a lower state on another site may have been missed."]}, "run_times": {"this_property": ["Our DFT code, r²SCAN DFPT permittivity and Born charges with their ground state (20 atoms, 48 k-points, 48-point k-mesh for the density and further k-points of its own for the field's response): 2.4 min on 16 vCPUs (AMD EPYC).", "Our DFT code, RPA@r²SCAN dielectric matrix at one q-point with its ground state (20 atoms, 2 k-points, 2,203 empty bands, 100 eV screening cutoff): 64 s on 16 vCPUs (AMD EPYC).", "Our DFT code, DD-RSH-CAM single point (20 atoms, 36 k-points): 14 min on 32 vCPUs (AMD EPYC).", "Our DFT code, DD-RSH-CAM's screened stand-in single point with band energies (20 atoms, 36 k-points, bands at 7 k-points): 98 min on 32 vCPUs (AMD EPYC).", "Our DFT code, r²SCAN single point (20 atoms, 20 k-points): 14 s on 4 vCPUs (AMD EPYC).", "Our DFT code, r²SCAN single point (20 atoms, 84 k-points): 10 s on 16 vCPUs (AMD EPYC).", "Our DFT code, r²SCAN single point with band energies, 4 runs (20 atoms): from 9 s (48 k-points, bands at 4 k-points) to 18 s (20 k-points, bands at 66 k-points) on 16 vCPUs, summing to 48 s.", "Our DFT code, HSE06 single point with band energies (20 atoms, 36 k-points, bands at 8 k-points): 70 min on 32 vCPUs (AMD EPYC).", "Our DFT code, r²SCAN DFPT Γ-point phonons, permittivity and Born charges with their ground state (20 atoms, 48 k-points, 48-point k-mesh for the density and further k-points of its own for the field's response): 5.3 min on 16 vCPUs (AMD EPYC).", "Our DFT code, r²SCAN DFPT Γ-point phonons with their ground state (20 atoms, 162 k-points): 3.2 min on 16 vCPUs (AMD EPYC).", "pydefect, finite-size charge corrections, 40 runs: 2 to 7 s each on 4 vCPUs, summing to 1.9 min.", "Its runs, timed or not, include those on the perfect crystal, and the semilocal search for the defect's structures."]}}